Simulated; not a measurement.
{"formula": "PbCu2O2", "space_group": "C2/c", "property": "relaxed structure and ground state", "method": {"name": "r²SCAN", "program": "ABINIT 10.8.3", "in_general": "The crystal is relaxed with density functional theory in ABINIT, a plane-wave PAW code, using r²SCAN, a meta-GGA functional, with spin. DFT starts from a learned potential's guess (PET-MAD or PET-OMat) where that lies near the starting structure, and from the starting structure too where the guess goes far. A few collinear magnetic orders are tried wherever a moment survives, and the relaxation keeps the starting symmetry unless such an order lowers it. All this is at 0 K, for perfectly ordered crystals, without zero-point energy, spin–orbit coupling, a Hubbard U or long-range dispersion forces. ABINIT's PAW files are the JTH set, which was made with PBE.", "caveats": ["r²SCAN binds monovalent Cu in oxides too weakly against divalent Cu and the metal, by about 0.1 eV for each Cu atom in our test against measurement. So it makes Cu₂O unstable against CuO and Cu, though the real one is stable.", "Spin–orbit coupling, which is left out, may narrow or close this gap. In our tests on 186 insulators with lead, pooled over methods from PBE and r²SCAN to hybrids and G₀W₀, it took 0.3 eV off the gap in the median, and up to 1.4.", "With this program's PAW files, the formation energies of some oxides, nitrides and fluorides lay 0.04 to 0.07 eV per atom from another program's in tests."]}, "notes": ["r²SCAN binds monovalent Cu in oxides too weakly against divalent Cu and the metal, by about 0.1 eV for each Cu atom in our test against measurement. So it makes Cu₂O unstable against CuO and Cu, though the real one is stable."], "values": {"volume_Å3_per_atom": 15.11, "density_g_per_cm3": 8.05, "formation_energy_eV_per_atom": -0.777, "band_gap_eV": 0.85, "least_direct_gap_eV": 0.99, "magnetic_order": "none"}, "structure": {"cell": {"a": 8.128, "b": 8.379, "c": 6.025, "beta": 132.58}, "sites": [["Pb", "4e", 0, 0.377, 0.25], ["Cu", "4a", 0, 0, 0], ["Cu", "4c", 0.25, 0.25, 0], ["O", "8f", 0.1713, 0.1803, 0.2083]], "relaxed_in": "r²SCAN", "starting_structure": "a measured one from the Crystallography Open Database", "before_relaxation": {"space_group": "C2/c", "cell": {"a": 8.222, "b": 8.289, "c": 6.015, "beta": 132.62}, "sites": [["Pb", "4e", 0, 0.3725, 0.25], ["Cu", "4a", 0, 0, 0], ["Cu", "4c", 0.25, 0.25, 0], ["O", "8f", 0.1708, 0.1833, 0.2101]]}}, "measured": ["Measured at an unlisted temperature: a = 8.222 Å, b = 8.289 Å, c = 6.015 Å and β = 132.62° (Szillat and Teske, Zeitschrift für anorganische und allgemeine Chemie 620, 1307, 1994; COD 1535315). The relaxed volume is 0.2% larger. In the measured cell, the relaxed fractional coordinates put every atom within 0.04 Å of its measured place."], "notes_on_the_results": {"notes": ["Relaxed PbCu₂O₂: space group C2/c, 10 atoms in the primitive cell, 15.11 Å³ per atom, 8.05 g/cm³", "Neighbours: Pb has 4 O (2 at 2.28 and 2 at 2.49 Å) [PbO₄, all to one side, with angles of 79, 85, 87 and 158°]. Cu1 has 2 O at 1.85 Å (180° apart) and 2 Cu at 2.92 Å. Cu2 has 2 O at 1.85 Å (180° apart) and 6 Cu (2 at 2.92, 2 at 3.00 and 2 at 3.05 Å). O has 2 Cu at 1.85 Å (104° apart) and 2 Pb at 2.28 and 2.49 Å. The shortest Pb–Cu distance is 3.40 Å and Pb–Pb 3.65 Å.", "Formation energy: −0.777 eV per atom, from fcc Pb (space group Fm-3m), fcc Cu (space group Fm-3m) and O₂ molecules.", "Magnetism: no moments survive from a start with parallel spins.", "Band gap (r²SCAN): 0.85 eV, indirect, from the zone-boundary point k = (0.5, 0.5, −0.5) to the zone-boundary point k = (0, 1, 0). The least direct gap is 0.99 eV, at the zone-boundary point k = (0, 1, 0). Spin–orbit coupling, which is left out, may narrow or close this gap. In our tests on 186 insulators with lead, pooled over methods from PBE and r²SCAN to hybrids and G₀W₀, it took 0.3 eV off the gap in the median, and up to 1.4. Here k is in the reciprocal axes of the conventional cell."]}, "run_times": {"this_calculation": ["ABINIT, r²SCAN single point, 3 runs (10 atoms): from 3.3 min (5×5×5 k-mesh) to 4.2 min (128 k-points) on 16 vCPUs (Intel Xeon), summing to 11 min.", "The learned potential PET-OMat, finite-difference Hessian to precondition DFT's relaxation (10 atoms): 9 s on 4 vCPUs (AMD EPYC).", "ABINIT, r²SCAN relaxation (10 atoms, 4×4×4 k-mesh, 3 steps): 7.0 min on 16 vCPUs (Intel Xeon).", "ABINIT, r²SCAN single point with band energies (10 atoms, 60 k-points, bands at 195 k-points): 4.8 min on 16 vCPUs (Intel Xeon).", "Together these used 6.1 vCPU-hours."]}}